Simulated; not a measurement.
{"formula": "Y2RhAgGa4", "space_group": "Amm2", "property": "electric field gradients and quadrupole couplings", "method": {"name": "r²SCAN", "program": "dft", "known_error": "In our tests on 74 crystals, 83 quadrupole couplings of various elements lay typically 10% from the measured ones, and within 25% four times in five, though small ones can be far off."}, "notes": ["The gradients are for atoms at rest. Vzz is the tensor's principal value of largest size. A coupling is the size of eQVzz/h, for the isotope's tabulated quadrupole moment Q (Stone, IAEA, INDC(NDS)-0833, 2021). A site's number counts its element's sites in the structure's order."], "caution": "Some of these results are doubtful; see the notes after them.", "structure": {"cell": {"a": 6.619, "b": 4.407, "c": 10.18}, "sites": [["Y", "2a", 0, 0, 0], ["Y", "2b", 0.5, 0, 0.175], ["Rh", "2a", 0, 0, 0.2872], ["Ag", "2b", 0.5, 0, 0.8833], ["Ga", "4c", 0.1907, 0, 0.7122], ["Ga", "4c", 0.2999, 0, 0.458]], "relaxed_in": "r²SCAN", "starting_structure": "a calculated one from the Open Quantum Materials Database"}, "values": {"sites": {"Y1": {"Vzz_1e21_V_per_m2": 5.76, "asymmetry": 0.87}, "Y2": {"Vzz_1e21_V_per_m2": -0.16, "asymmetry": 0.58}, "Rh": {"Vzz_1e21_V_per_m2": -4.53, "asymmetry": 0.93}, "Ag": {"Vzz_1e21_V_per_m2": 4.27, "asymmetry": 0.03}, "Ga1": {"Vzz_1e21_V_per_m2": 6.49, "asymmetry": 0.35, "Vzz_axis": "at 71° to its shortest bond (to Ga)", "isotope": "69Ga", "quadrupole_coupling_size_MHz": 26.8, "highest_NQR_line_MHz": 13.7}, "Ga2": {"Vzz_1e21_V_per_m2": -2.81, "asymmetry": 0.58, "Vzz_axis": "towards a neighbouring Ga", "isotope": "69Ga", "quadrupole_coupling_size_MHz": 11.6, "highest_NQR_line_MHz": 6.14}}}, "ground_state": {"method": "r²SCAN", "program": "dft", "energy_above_hull_meV_per_atom": 45, "magnetic_order": "none"}, "notes_on_the_results": {"notes": ["By Löwdin's projections, Ga1's p orbital along the axis of Vzz holds 0.72 electrons, and the two across it 0.83 each on average; Ga2's p orbital along the axis of Vzz holds 0.81 electrons, and the two across it 0.81 each on average. These counts move charge from anions to cations, so they compare only between sites with like neighbours, and to about 0.03 electron. In our tests an imbalance of under 0.2 electron followed the gradient poorly.", "At Y1, Y2, Rh and Ag, a coarser mesh of k-points may change the gradient by up to a quarter, or by 0.04 × 10²¹ V/m² where it is small.", "Where the asymmetry is near 1, Vzz's sign and axis say little."]}, "run_times": {"this_property": ["r²SCAN single point with electric field gradients, 2 runs (8 atoms): 24 s (1,350 k-points) and 38 s (2,560 k-points) on 16 vCPUs (AMD EPYC).", "r²SCAN single point (8 atoms, 600 k-points): 58 s on 4 vCPUs (AMD EPYC).", "Together these used 20 vCPU-minutes."]}}